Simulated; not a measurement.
{"material": "amorphous Hf₈₀Zr₁₁Mg₉ oxynitride with 35% N", "nominal_atomic_percent": {"Hf": 30.47, "Mg": 3.43, "N": 21.67, "O": 40.24, "Zr": 4.19}, "how_its_cells_were_made": "The learned potential PET-MAD-S 1.6 cooled 6 melts of about 102 atoms (starting temperature 4200 to 4500 K) at 93 to 290 K/ps, with its pressure corrected to DFT's, to 45% of their starting temperature, and then to 300 K in a few ps. VASP, in r²SCAN+rVV10 without spin, then relaxed each glass's atoms and volume at 0 K. Springs kept the hot anions from pairing. So fast a quench leaves more disorder than a real glass has, and the composition may really crystallise or unmix.", "cell": "Number 2 of 6. One cell's values scatter about the glass's.", "atoms_in_the_cell": {"Hf": 31, "Mg": 3, "N": 22, "O": 40, "Zr": 4}, "structure": {"method": "A learned potential's quench, last relaxed in r²SCAN+rVV10 by our DFT code.", "cubic_cell_side_angstrom": 10.872, "positions_angstrom": {"Hf": [[8.83, 2.21, 6.95], [6.29, 4.29, 1.85], [5.8, 0.34, 7.38], [4.79, 2.86, 5.59], [10.48, 8.02, 8.94], [6.57, 8.45, 1.9], [2.74, 7.83, 0.08], [2.5, 4.81, 2.66], [1.99, 0.07, 1.47], [10.25, 0.86, 4.01], [8.79, 5.98, 1.08], [5.69, 5.89, 9.96], [7.08, 7.91, 6.99], [0.22, 2.7, 1.63], [3.39, 2.09, 8.18], [7.39, 10.28, 4.72], [0.88, 6.41, 5.64], [1.34, 5.13, 10.41], [2.25, 1.29, 4.82], [7.98, 10.22, 9.57], [9.36, 3.51, 9.87], [8.35, 7.01, 4.21], [4.79, 6.47, 4.42], [4.98, 0.94, 3.11], [3.48, 6.49, 7.8], [9.77, 9.07, 1.27], [4.69, 10.42, 10.74], [10.53, 9.23, 6.08], [2.26, 9.97, 8.29], [9.56, 3.96, 4.33], [7.93, 0.84, 1.63]], "Mg": [[1.95, 7.82, 3.14], [0.11, 0.66, 9.51], [3.54, 2.65, 0.25]], "N": [[5.21, 3.99, 0.08], [9.41, 10.56, 2.68], [1.4, 7.11, 9.6], [4.15, 7.06, 9.7], [5.48, 2.48, 7.53], [1.87, 5.35, 7.04], [6.41, 7.44, 3.71], [6.52, 10.45, 2.87], [3.78, 0.01, 7.16], [8.6, 8.71, 5.4], [2.16, 6.32, 1.4], [6.11, 9.61, 6.15], [1.18, 1.33, 2.99], [8.85, 7.62, 2.33], [3.91, 0.78, 1.38], [10.6, 2.92, 5.82], [2.79, 2.69, 6.31], [7.77, 9.7, 0.68], [4.93, 7.21, 6.41], [7.85, 3.55, 8.44], [2.8, 9.89, 10.31], [0.27, 9.74, 7.98]], "O": [[5.94, 1.2, 5.12], [0.71, 0.03, 5.36], [2.43, 6.0, 4.28], [7.99, 3.56, 5.67], [7.67, 6.24, 6.04], [6.99, 6.41, 8.5], [8.8, 0.68, 5.48], [7.09, 1.16, 10.62], [2.64, 8.32, 7.05], [4.64, 5.03, 2.79], [7.8, 0.7, 7.98], [10.44, 4.6, 0.6], [10.0, 9.93, 10.22], [3.76, 2.52, 3.82], [4.53, 1.47, 9.78], [6.73, 6.5, 0.85], [2.04, 3.63, 1.03], [2.44, 3.61, 9.28], [10.18, 2.17, 8.51], [8.12, 4.99, 2.91], [4.78, 8.74, 1.02], [9.49, 2.0, 0.41], [8.4, 8.66, 8.38], [4.93, 4.97, 8.22], [10.06, 5.84, 4.74], [6.46, 2.33, 2.32], [0.82, 8.24, 4.75], [3.72, 8.16, 4.01], [5.95, 9.99, 9.09], [9.36, 2.39, 2.98], [10.8, 4.64, 8.98], [1.07, 1.28, 0.3], [3.55, 10.77, 4.27], [7.82, 4.27, 0.21], [0.56, 4.1, 3.17], [9.63, 7.29, 10.71], [1.17, 9.06, 1.68], [5.43, 4.67, 5.4], [10.56, 7.35, 7.03], [1.73, 1.07, 8.5]], "Zr": [[6.74, 4.78, 7.1], [0.98, 3.56, 7.38], [4.05, 9.14, 5.76], [6.26, 2.73, 9.64]]}}, "density": {"method": "The volume that VASP's r²SCAN+rVV10 gave after the learned potential's quench.", "known_error": "It was 4% from the measured density (root mean square) in 45 oxide glasses and dense films.", "g_per_cm3": 8.94}, "thermal_conductivity": {"method": "Calculated by the harmonic theory of Allen and Feldman, in r²SCAN+rVV10 without spin, by our plane-wave PAW DFT code. That relaxed the cell's atoms again at its volume, to 0.003 eV/Å, and found its force constants by perturbation theory, at 500 eV and Γ. They were interpolated to 4×4×4 wavevectors, with the long-ranged forces of the Born charges. A mode's diffusivity sums its couplings to the others by the heat flux, and we gave that sum's delta function a Gaussian's standard deviation of 1.1 meV, which is four spacings of the lower half of the modes. The modes have Bose–Einstein statistics, and the structure is frozen at every temperature. Anharmonicity, the long free paths of sound waves, any electrons' heat and a film's interfaces are left out.", "known_error": "It usually reads low, and it failed its check on films. For about 55 bulk oxide glasses at room temperature, it gave a median 0.8 of the measured value, and 0.65 to 1.1 for eight in ten. About a quarter of those were measured as diffusivities, which we multiplied by our own heat capacities. For 19 oxide and nitride films the median was 0.8 too, but that range was 0.5 to 1.6, and it predicted the changes between one laboratory's films no better than assuming none. In–Zn and In–Ga–Zn oxides read 0.45 to 0.75, and no oxide of Hf or Zr could be checked. Other temperatures are nearly unchecked, and the cold values can be much lower still, as Si₃N₄'s was at 100 K.", "at_300_k_w_per_m_k": 0.793, "along_x_y_and_z_at_300_k_w_per_m_k": [0.767, 0.766, 0.845], "by_temperature_w_per_m_k": {"100 K": 0.407, "150 K": 0.549, "200 K": 0.657, "250 K": 0.736, "300 K": 0.793, "400 K": 0.864, "500 K": 0.904, "600 K": 0.928}}, "dielectric_response": {"method": "Perturbation theory in r²SCAN+rVV10 by our DFT code, on a shifted 2×2×2 mesh, with the ions' part from the harmonic modes at Γ. One soft mode can dominate that part in a cell.", "known_error": "These weren't themselves checked against measurements. In 356 oxide cells both constants were a median 2% above those of a method in VASP, whose static constant erred by about 25% against measured oxides. That one was 1.6 to 1.8 times too high for five of nine films with much La or Zr, and only 0.4 to 0.6 of the four highest measured constants, those of Nb₂O₅, SrTa₂O₆, LaLuO₃ and a bismuth borate.", "electronic_dielectric_constant": 5.37, "static_dielectric_constant": 26.3, "mean_born_charges_e": {"Hf": 4.84, "Mg": 2.28, "N": -3.23, "O": -2.63, "Zr": 4.89}}, "notes_on_the_results": {"remarks": ["1 of the 6 melts showed Bragg peaks at first, and ended amorphous only when cooled again, faster."]}, "run_times": ["r²SCAN+rVV10 relaxation, perturbation theory with a field and Allen–Feldman sums in our DFT code (100 atoms): 869 s on 16 vCPUs (AMD EPYC)."]}